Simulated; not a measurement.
{"formula": "Ca2MnGaO5", "space_group": "Ima2", "property": "surface energy and work function", "of": {"face": "(1 0 0)", "terminations": ["O, with Mn at 0.19 Å beneath it as cut", "Ca, with O at 0.52 Å beneath it as cut"]}, "method": {"name": "r²SCAN on a slab", "program": "dft", "known_error": "In our r²SCAN tests on four faces of Fe and Ni, work functions were 0.25 to 1.0 eV too low, and Fe's mean surface energy matched measurement; other magnets' are untested."}, "notes": ["The slab was started in the crystal's magnetic order, and no other was tried at the face.", "The surface stress is rough: in our test on one face of a metal, it went from 0.8 to 1.9 N/m with the mesh and the thickness.", "The moments are sizes, for each element's outermost atoms, however deep those lie. Each is within a sphere whose radius is about 0.4 of its atom's shortest bond, so a change in that bond at the face changes the value by that alone.", "The cut breaks 27.2 Ca–O (2.47 to 2.58 Å) and 6.8 Mn–O (2.18 Å) bonds per nm², for the two new faces together.", "The slab's two sides differ, so its energy and stress are their means, and any pair of numbers is in the order of the terminations.", "The slab's atoms weren't shaken in DFT, so any distortion that orders the orbitals at the face may have been missed. In our tests with a U on six faces whose ions have a choice of orbitals, shaking lowered two surface energies, by 12 and 23%.", "The slab is bare and stoichiometric. A learned potential (PET-OMat) chose its cut and starting positions, from which r²SCAN relaxed it, with its middle held. A reconstruction may have been missed, and no other thickness was tried.", "The remaining notes are on the crystal's structure and ground state.", "Without a U, r²SCAN can turn an insulating oxide or halide with moments into a metal.", "r²SCAN can give a metal moments that are too large, or that the real one lacks, and can choose the wrong order."], "caution": "Some of these results are doubtful; see the notes after them.", "structure": {"cell": {"a": 14.921, "b": 5.546, "c": 5.308}, "sites": [["Ca", "8c", 0.1087, 0.0273, 0], ["Mn", "4a", 0, 0, 0.4887], ["Ga", "4b", 0.25, 0.5681, 0.0325], ["O", "4b", 0.25, 0.6219, 0.3859], ["O", "8c", 0.0129, 0.746, 0.2401], ["O", "8c", 0.1432, 0.0703, 0.4537]], "relaxed_in": "r²SCAN", "starting_structure": "a calculated one from the Materials Project", "slab": {"atoms": 36, "thickness_A": 14.9, "surface_cell": {"a": 5.31, "b": 5.55, "gamma": 90.0}}}, "values": {"mean_surface_energy_J_per_m2": 1.72, "work_function_eV": [5.87, 2.86], "mean_tensile_surface_stress_averaged_over_directions_N_per_m": 1.5, "outer_atoms_move_out_from_slab_middle_A": [{"O": -0.21}, {"Ca": -0.09}], "moment_within_spheres_of_topmost_atoms_μB": [{"Mn": 2.98}, {"Mn": 3.35}], "their_moment_within_spheres_in_the_crystal_μB": [{"Mn": 3.29}, {"Mn": 3.29}]}, "ground_state": {"method": "r²SCAN", "program": "dft", "energy_above_hull_meV_per_atom": 0, "magnetic_order": "ferromagnetic", "kind_of_order_is_decided_in_this_method": false}, "notes_on_the_results": {"notes": ["In r²SCAN+U (U = 1.7 eV on Mn) the crystal is a metal. Here it's relaxed and cut without the U, which our slabs keep only for closed shells, or for magnets with a clear gap. The slab's d or f electrons may still have settled in other orbitals than the crystal's, which isn't checked directly.", "Another cut of this face gives 1.57 J/m², as the mean of its two sides.", "The remaining notes are on the crystal's structure and ground state.", "The magnetic order is undecided, since the lowest states are too close to rank with confidence."]}, "run_times": {"this_property": ["The learned potential PET-OMat, first guess at the structure, which DFT may not use (18 atoms): 19 s on 4 vCPUs (AMD EPYC).", "The learned potential PET-OMat, screening and relaxations of candidate slabs, 3 runs (at most 96 atoms): from 2.7 min (1 face) to 5.2 min (12 faces) on 16 vCPUs (AMD EPYC), summing to 11 min.", "r²SCAN relaxation in a fixed cell, 6 runs (spin-polarised, cell with vacuum): from 2.6 min (36 atoms, 49 k-points, 7 steps) to 5.6 min (72 atoms, 20 k-points, 6 steps) on 16 vCPUs (AMD EPYC), summing to 22 min.", "r²SCAN single point, 11 runs (spin-polarised): from 1.8 min (18 atoms, 1,056 k-points) to 6.1 min (72 atoms, 42 k-points, cell with vacuum) on 16 vCPUs (AMD EPYC), summing to 41 min.", "r²SCAN single point with band energies (72 atoms, 44 k-points, bands at 18 k-points, spin-polarised, cell with vacuum): 6.8 min on 16 vCPUs (AMD EPYC).", "Together these used 22 vCPU-hours.", "These runs were for 6 cuts of its faces together."]}}